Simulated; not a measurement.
{"formula": "BaCuZnGa", "space_group": "R3m", "property": "Bader charges", "method": {"name": "r²SCAN, with Bader's analysis of the density", "program": "our DFT code", "known_error": "In our tests on over 100 crystals, our DFT code's and VASP's mean charges of an element differed by 0.01 e in the median, and by about 0.3 e at most, in perchlorates, where our DFT code's match a calculation with all the electrons."}, "notes": ["A Bader charge is not an oxidation state: in a salt it's usually smaller, and in an alloy it also counts how the atoms share the space.", "Our own script averages the atoms' charges, and gives any maximum of the density on a bond between two like atoms of a non-metal or metalloid to those atoms.", "Electrons between the atoms, as in an electride, count as an atom's unless the density has a maximum there."], "structure": {"cell": {"a": 4.304, "c": 17.67}, "sites": [["Ba", "3a", 0, 0, 0], ["Cu", "3a", 0, 0, 0.1852], ["Zn", "3a", 0, 0, 0.5115], ["Ga", "3a", 0, 0, 0.8064]], "relaxed_in": "r²SCAN", "starting_structure": "a calculated one from the Alexandria database"}, "values": {"mean_charges_e": {"Ba": 1.13, "Cu": -0.46, "Zn": -0.2, "Ga": -0.47}, "mean_basin_volumes_Å3": {"Ba": 31.5, "Cu": 19.2, "Zn": 19.9, "Ga": 23.8}}, "ground_state": {"method": "r²SCAN", "program": "our DFT code", "energy_above_hull_meV_per_atom": 47, "magnetic_order": "none"}, "run_times": {"this_property": ["Our DFT code, r²SCAN single point with Bader charges (4 atoms, 2,560 k-points): 31 s on 4 vCPUs (AMD EPYC)."]}}